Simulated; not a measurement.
{"formula": "Hf2CoZn", "space_group": "P4/mmm", "property": "Bader charges", "method": {"name": "r²SCAN, with Bader's analysis of the density", "program": "our DFT code", "known_error": "In our tests on over 100 crystals, our DFT code's and VASP's mean charges of an element differed by 0.01 e in the median, and by about 0.3 e at most, in perchlorates, where our DFT code's match a calculation with all the electrons."}, "notes": ["A Bader charge is not an oxidation state: in a salt it's usually smaller, and in an alloy it also counts how the atoms share the space.", "Our own script averages the atoms' charges, and gives any maximum of the density on a bond between two like atoms of a non-metal or metalloid to those atoms.", "Electrons between the atoms, as in an electride, count as an atom's unless the density has a maximum there.", "The values leave out spin–orbit coupling.", "The remaining notes are on the crystal's structure and ground state.", "r²SCAN puts the magnetic metals Cr, Fe and Co too low in energy beside many of their compounds, so one that has been made can seem unstable, most of all where that element is among its competing phases.", "r²SCAN can give a metal moments that are too large, or that the real one lacks, and can choose the wrong order."], "structure": {"cell": {"a": 4.569, "c": 3.228}, "sites": [["Hf", "2e", 0, 0.5, 0.5], ["Co", "1a", 0, 0, 0], ["Zn", "1c", 0.5, 0.5, 0]], "relaxed_in": "r²SCAN", "starting_structure": "a calculated one from the Alexandria database"}, "values": {"mean_charges_e": {"Hf": 1.25, "Co": -1.37, "Zn": -1.14}, "mean_basin_volumes_Å3": {"Hf": 15.3, "Co": 18.8, "Zn": 18.1}}, "ground_state": {"method": "r²SCAN", "program": "our DFT code", "energy_above_hull_meV_per_atom": 56, "magnetic_order": "antiferromagnetic"}, "run_times": {"this_property": ["Our DFT code, r²SCAN single point with Bader charges (8 atoms, 1,584 k-points, spin-polarised): 82 s on 16 vCPUs (Intel Xeon)."]}}